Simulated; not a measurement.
{"formula": "V5Rh4Pt", "space_group": "P4/mmm", "property": "magnetocrystalline anisotropy and orbital moments", "method": {"name": "r²SCAN with spin–orbit coupling, in the projected form, by second variation, summed by tetrahedra", "program": "dft", "known_error": "On 20 ferromagnetic metals in our tests, given their measured structures and orders, it had the measured easy direction for 16 and the anisotropy constant within a factor of two for 10, but another order can reverse its sign. r²SCAN has no unique form for spins that can tilt. On 60 random magnets with small cells, in the DFT code but with smearing, older PAW data and coarser k-meshes, the spin–orbit part in its multicollinear form, which we trust less, differed from the projected form's by a median of 21%, and had the other sign for 6. In the projected form, second variation came within 10% of self-consistent runs for 56 of the 58 of those that had both."}, "notes": ["With so heavy an element, second variation can be a third off a self-consistent result.", "The anisotropy is for 0 K, and includes the dipolar energy. We haven't tested the orbital moments against measurements.", "The remaining notes are on the crystal's structure and ground state.", "r²SCAN can give a metal moments that are too large, or that the real one lacks, and can choose the wrong order."], "values": {"anisotropy_constant_MJ_per_m3": 0.28, "anisotropy_energy_meV_per_magnetic_atom": 0.12, "easy_axis": "c", "direction_is_clear_of_the_k_point_error": true, "orbital_moments_μB": {"spins along c": {"V1": -0.004, "V2": -0.004, "V3": -0.003}, "spins along a": {"V1": -0.001, "V2": -0.004, "V3": 0.002}}}, "structure": {"cell": {"a": 2.717, "c": 18.392}, "sites": [["V", "1a", 0, 0, 0], ["V", "2g", 0, 0, 0.1973], ["V", "2g", 0, 0, 0.3946], ["Rh", "2h", 0.5, 0.5, 0.0984], ["Rh", "2h", 0.5, 0.5, 0.2951], ["Pt", "1d", 0.5, 0.5, 0.5]], "relaxed_in": "r²SCAN", "starting_structure": "a calculated one from the Alexandria database"}, "ground_state": {"method": "r²SCAN", "program": "dft", "energy_above_hull_meV_per_atom": 43, "magnetic_order": "antiferromagnetic"}, "notes_on_the_results": {"notes": ["In the calculated order, spins are opposed in all of the V3–V3 pairs at 2.72 Å and in none at 3.84 Å. An element's sites are numbered as they come in the structure. The real crystal's pattern can be another.", "Spin–orbit coupling is added to the collinear state by second variation. In r²SCAN the spin moments within atomic spheres are V1 ±0.18, V2 ±0.22, V3 ±0.83 μB.", "The easy axis is c. Spins at right angles to it, along a, cost 0.119 meV per magnetic atom more, so K = 0.280 MJ/m³, to within about 0.029 from the k-points and how they are summed.", "In meV per magnetic atom, the energy along a less that along c is made of +0.101 from spin–orbit coupling in second variation with smearing, +0.012 from removing the smearing and +0.005 from the dipolar fields between the atoms (without a sample's shape). Half the change in each element's spin–orbit energy is V +0.028, Rh +0.016, Pt +0.054. That splits what two elements cause together equally between them, and would add up to the first part if second order were exact.", "Orbital moments are means over a site's atoms, projected on orthogonalised (Löwdin) atomic orbitals, in second variation, and positive where parallel to the atom's spin.", "The dipolar part is summed over the spin density of the run without spin–orbit coupling. It leaves out each atom's field on itself, taking an atom to be all the points that lie nearest to it.", "In its projected form, r²SCAN sees the spin density only along the direction that is being tested, so a tilt of the spins away from that direction has no exchange field.", "The finest k-mesh has 1,296 points. The directions' energies are summed on it by tetrahedra, which have no smearing but converge more slowly with the k-mesh. The density, the spin and orbital moments and the elements' shares have a Gaussian smearing of 0.1 eV. The PAW data and the cutoff, of 627 eV, are the defaults of the DFT code."]}, "run_times": {"this_property": ["r²SCAN single point (20 atoms, 162 k-points, spin-polarised): 51 s on 8 vCPUs (Intel Xeon).", "NumPy and SciPy, dipolar sum over the spin density: 8 s on 8 vCPUs (Intel Xeon).", "r²SCAN single point with force-theorem magnetic anisotropy, continued from the converged state, 2 runs (20 atoms, 162 k-points, spin-polarised): 2.0 min and 7.4 min (1,296-point k-mesh for the non-self-consistent bands) on 8 vCPUs (Intel Xeon).", "Together these used 84 vCPU-minutes."]}}